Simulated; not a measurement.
{"formula": "KLiFeCl5", "space_group": "C2/c", "property": "magnetic ground state among collinear orders", "method": {"name": "r²SCAN+U+rVV10 (U = 2.5 eV on Fe)", "program": "dft", "known_error": "On oxides and halides with a U in our tests, it told rightly whether a magnet has a net moment or is an antiferromagnet in 158 of 184, missed measured ordered moments by 0.3 μB on average, and gave an order to 10 of 11 that really have none. Its competing phases and elements may have used any of our builds. Put on one zero, their energies agreed within 0.13 meV per atom in nine of ten, but about one magnetic run in fifty ended in another state."}, "notes": ["The moments are spins alone, and a site's is that within a sphere whose radius is about 0.4 of its atom's shortest bond.", "A label such as Cl2 counts that element's sites, in the structure's order.", "In our tests on five chlorides and bromides, the gap in r²SCAN with a U was up to 1.5 eV too narrow."], "caution": "Some of these results are doubtful; see the notes after them.", "values": {"magnetic_order": "antiferromagnetic", "kind_of_order_is_decided_in_this_method": true, "net_moment_μB_per_formula_unit": 0.0, "site_moments_μB": {"Fe": [3.9, -3.9], "Cl2": [0.14, -0.14], "Cl3": [0.14, -0.14]}, "list_of_orders": [{"order": "the ground state's order (spins opposed in all of the Fe–Fe pairs at 5.29 Å and none at 5.89 Å)", "energy_meV_per_magnetic_atom": -2.8}, {"order": "spins opposed in none of the Fe–Fe pairs at 5.29 Å and half at 5.89 Å", "energy_meV_per_magnetic_atom": -1.9}, {"order": "spins opposed in half of the Fe–Fe pairs at 5.29 Å and half at 5.89 Å", "energy_meV_per_magnetic_atom": -1.8}, {"order": "spins opposed in half of the Fe–Fe pairs at 5.29 Å and none at 5.89 Å", "energy_meV_per_magnetic_atom": -1.6}, {"order": "parallel spins", "energy_meV_per_magnetic_atom": 0}]}, "structure": {"cell": {"a": 8.886, "b": 11.503, "c": 8.578, "beta": 110.11}, "sites": [["K", "4e", 0, 0.3299, 0.25], ["Li", "4a", 0, 0, 0], ["Fe", "4e", 0, 0.6756, 0.25], ["Cl", "4e", 0, 0.067, 0.25], ["Cl", "8f", 0.1265, 0.2144, 0.624], ["Cl", "8f", 0.1686, 0.434, 0.9447]], "relaxed_in": "r²SCAN+U+rVV10 (U = 2.5 eV on Fe)", "starting_structure": "a calculated one from the Alexandria database"}, "ground_state": {"method": "r²SCAN+U+rVV10", "program": "dft", "energy_above_hull_meV_per_atom": 51}, "notes_on_the_results": {"notes": ["By their coarse meshes of k-points, the list's energies can be several meV off.", "Spins are opposed in all of the Fe–Fe pairs at 5.29 Å and in none at 5.89 Å. The spins form alternating (100) layers, 4.2 Å apart.", "This is the lowest state found from 11 collinear starts. The list's distances and energies, per Fe, are from rougher runs with fewer k-points, on the structure relaxed from parallel spins. With the full k-points, and relaxed only where that promised a gain, this state lies 2.7 meV per Fe below parallel spins. Relaxing this order promised next to no gain, so its structure is the one to which the parallel start relaxed. The list leaves out further states, from −1.4 up."]}}